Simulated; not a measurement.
{"formula": "Li2FeCrO4", "space_group": "P-1", "property": "magnetic ground state among collinear orders", "method": {"name": "r²SCAN+U (U = 2.5 eV on Fe and 1 eV on Cr)", "program": "dft", "known_error": "On oxides and halides with a U in our tests, it told rightly whether a magnet has a net moment or is an antiferromagnet in 158 of 184, missed measured ordered moments by 0.3 μB on average, and gave an order to 10 of 11 that really have none. Its competing phases and elements may have used any of our builds. Put on one zero, their energies agreed within 0.13 meV per atom in nine of ten, but about one magnetic run in fifty ended in another state."}, "notes": ["The moments are spins alone, and a site's is that within a sphere whose radius is about 0.4 of its atom's shortest bond.", "A label such as Fe1 counts that element's sites, in the structure's order.", "In our tests on oxides, the gap in r²SCAN with a U missed measured ones by 0.5 eV on average, and was about as often too wide as too narrow."], "caution": "Some of these results are doubtful; see the notes after them.", "values": {"magnetic_order": "ferrimagnetic", "kind_of_order_is_decided_in_this_method": false, "net_moment_μB_per_formula_unit": 2.0, "magnetisation_T": 0.33, "site_moments_μB": {"Fe1": 3.98, "Fe2": 3.97, "Cr1": -2.42, "Cr2": -2.43, "O1": 0.2, "O2": 0.21, "O3": 0.2, "O4": 0.1, "O5": 0.1, "O6": 0.09}, "list_of_orders": [{"order": "spins opposed in none of the Cr2–Cr2 pairs at 2.93 Å, none of the Cr1–Cr2 pairs at 2.94 Å, all of the Cr1–Fe1 pairs at 2.94 Å and 1/3 of the Fe1–Fe2 pairs at 5.09 Å", "energy_meV_per_magnetic_atom": -45}, {"order": "the ground state's order (spins opposed in none of the Cr2–Cr2 pairs at 2.93 Å, none of the Cr1–Cr2 pairs at 2.94 Å, all of the Cr1–Fe1 pairs at 2.94 Å and none of the Fe1–Fe2 pairs at 5.09 Å)", "energy_meV_per_magnetic_atom": -45}, {"order": "spins opposed in all of the Cr2–Cr2 pairs at 2.93 Å, none of the Cr1–Cr2 pairs at 2.94 Å, all of the Cr1–Fe1 pairs at 2.94 Å and 1/3 of the Fe1–Fe2 pairs at 5.09 Å", "energy_meV_per_magnetic_atom": -37}, {"order": "parallel spins", "energy_meV_per_magnetic_atom": 0}]}, "structure": {"cell": {"a": 5.096, "b": 5.85, "c": 7.756, "alpha": 79.05, "beta": 77.45, "gamma": 73.29}, "sites": [["Li", "1a", 0, 0, 0], ["Li", "1c", 0, 0.5, 0], ["Li", "2i", 0.002, 0.6639, 0.3347], ["Li", "2i", 0.0023, 0.8318, 0.6679], ["Fe", "1f", 0.5, 0, 0.5], ["Fe", "2i", 0.4999, 0.8298, 0.1664], ["Cr", "1h", 0.5, 0.5, 0.5], ["Cr", "2i", 0.4999, 0.6689, 0.8333], ["O", "2i", 0.2692, 0.9939, 0.7498], ["O", "2i", 0.2696, 0.825, 0.4158], ["O", "2i", 0.2697, 0.1645, 0.083], ["O", "2i", 0.2735, 0.6564, 0.0783], ["O", "2i", 0.2742, 0.5003, 0.7449], ["O", "2i", 0.2738, 0.3329, 0.4121]], "relaxed_in": "r²SCAN+U (U = 2.5 eV on Fe and 1 eV on Cr)", "starting_structure": "a calculated one from the Materials Project"}, "ground_state": {"method": "r²SCAN+U", "program": "dft", "energy_above_hull_meV_per_atom": 12}, "notes_on_the_results": {"notes": ["By their coarse meshes of k-points, the list's energies can be several meV off.", "The magnetic order is undecided, since the lowest states are too close to rank with confidence. One of them has opposed spins and no net moment, and the values are for another. Spins are opposed in all of the Cr2–Fe2 pairs at 2.91 Å and in all of the Cr1–Fe2 pairs at 2.92 Å.", "No state is clearly lower than this one, of those found from 45 collinear starts. The list's distances and energies, per Fe or Cr atom, are from rougher runs with fewer k-points, on the structure relaxed from parallel spins. With the two compared states relaxed and with the full k-points, this state lies 47 meV per Fe or Cr atom below parallel spins. The gap depends on the order: in r²SCAN+U and on the same k-points, another state, with opposed spins and no net moment, has a gap that is 0.09 eV wider. The list leaves out further states, from −36 up."]}}